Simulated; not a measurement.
{"formula": "CaAgZnCl5", "space_group": "C2/c", "property": "band gap", "method": {"name": "HSE06, without phonons or spin–orbit coupling, but for the values that name the coupling", "program": "dft"}, "notes": ["HSE06's band edges were sought on its k-mesh, at points where the ground state's bands lie at or near their edges, and where its own levels pointed to a narrower gap. So a place that symmetry doesn't fix is usually taken from those bands, and is only rough.", "Coordinates of k are in the reciprocal axes of the conventional cell."], "structure": {"cell": {"a": 8.799, "b": 10.885, "c": 9.49, "beta": 115.19}, "sites": [["Ag", "4e", 0, 0.3502, 0.25], ["Ca", "4a", 0, 0, 0], ["Zn", "4e", 0, 0.6724, 0.25], ["Cl", "4e", 0, 0.1147, 0.25], ["Cl", "8f", 0.1429, 0.2095, 0.6542], ["Cl", "8f", 0.1658, 0.4589, 0.9403]], "relaxed_in": "r²SCAN+rVV10", "starting_structure": "a calculated one from the Alexandria database"}, "values": {"band_gap_eV": 4.83, "gap_type": "indirect", "valence_top_at": "near k = (0.43, 0, −0.29)", "conduction_bottom_at": "Γ", "least_direct_gap_eV": 4.96, "least_direct_gap_at": "Γ", "band_gap_with_spin_orbit_eV": 4.78}, "ground_state": {"method": "r²SCAN+rVV10", "program": "dft", "energy_above_hull_meV_per_atom": 53, "band_gap_eV": 3.74, "magnetic_order": "none"}, "notes_on_the_results": {"notes": ["The gap with spin–orbit coupling is HSE06's, less the 0.05 eV that the coupling takes from the gap in r²SCAN on this structure."], "on_the_method": {"known_error": "In our tests on ten ionic halides to which it gave 4 to 6 eV, HSE06 was 1.1 to 2.6 eV narrower than the measured band gap."}}, "run_times": {"this_property": ["HSE06 single point with band energies (16 atoms, 18 k-points, bands at 5 k-points): 27 s on 16 vCPUs (Intel Xeon).", "r²SCAN single point (16 atoms, 30 k-points): 19 s on 4 vCPUs (Intel Xeon).", "r²SCAN single point (16 atoms, 96 k-points): 10 s on 16 vCPUs (Intel Xeon).", "r²SCAN single point with band energies (16 atoms, 30 k-points, bands at 72 k-points): 19 s on 16 vCPUs (Intel Xeon).", "r²SCAN single point with band energies, 2 runs (16 atoms, 30 k-points): 26 s (bands at 10 k-points) and 27 s (bands at 15 k-points) on 4 vCPUs (Intel Xeon).", "r²SCAN+SOC single point with band energies (16 atoms, 30 k-points, with a search for the band edges over many further k-points): 41 s on 16 vCPUs (Intel Xeon).", "Together these used 31 vCPU-minutes.", "Of these, the runs added for a study of the band edges with spin–orbit coupling (methods run: r²SCAN, r²SCAN+SOC) used 23 vCPU-minutes.", "A calculation may also rest on runs that weren't added for it."]}}